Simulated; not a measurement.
{"formula": "RbPO3", "space_group": "P2_1/c", "property": "refractive index and optical absorption", "method": {"name": "r²SCAN by independent particles, moved to HSE06's gap, without excitons, local fields, phonons or spin–orbit coupling", "program": "dft", "known_error": "In our tests on 54 crystals with direct gaps over 1.2 eV, it missed the refractive index measured below the gap by 3% on average, while Abbe numbers were about a quarter too high, and absorption near the edge was often only half the measured."}, "notes": ["The onsets share the error of HSE06's gap. In our tests on 19 crystals other than halides to which it gave over 6 eV, HSE06 missed the measured gap, mostly an edge of absorption, by 0.65 eV on average, and was usually too narrow.", "The remaining notes are on the crystal's structure and ground state.", "The gap in r²SCAN is typically 20 to 30% too narrow, by our tests."], "values": {"refractive_index_at_long_wavelengths": 1.54, "electronic_permittivity": 2.37, "refractive_index_at_589_nm": 1.55, "refractive_index_at_589_nm_by_polarisation": {"along b": 1.54, "at 54° from a": 1.54, "at 31° from c": 1.56}, "birefringence_at_long_wavelengths": 0.021, "birefringence_at_589_nm": 0.021, "abbe_number": 82, "onset_of_direct_absorption_at_1_per_μm_eV": 7.75, "onset_above_band_gap_eV": 0.61, "onset_of_direct_absorption_at_10_per_μm_eV": 8.98, "direct_absorption_at_589_nm_per_μm": 0, "efficiency_of_an_ideal_solar_cell_0.5_μm_thick_by_direct_absorption_percent": 0.0}, "structure": {"cell": {"a": 6.49, "b": 4.234, "c": 13.142, "beta": 113.26}, "sites": [["Rb", "4e", 0.186, 0.1393, 0.4084], ["P", "4e", 0.3607, 0.507, 0.679], ["O", "4e", 0.1516, 0.1432, 0.1767], ["O", "4e", 0.3647, 0.6596, 0.5779], ["O", "4e", 0.4349, 0.7447, 0.2811]], "relaxed_in": "r²SCAN", "starting_structure": "a measured one from the Crystallography Open Database"}, "ground_state": {"method": "r²SCAN", "program": "dft", "energy_above_hull_meV_per_atom": 0, "magnetic_order": "none"}, "notes_on_the_results": {"notes": ["Every transition is moved up by 1.08 eV, which makes the least direct gap 7.15 eV, as in HSE06. That is also its band gap.", "The transition across r²SCAN's least direct gap, at Γ, is forbidden or nearly so: its Kane energy 2|p|²/m is under 0.01 eV. The first transition at that point whose mean Kane energy is 1 eV or more lies 1.14 eV higher.", "Direct absorption that is under 1 per μm, but can still matter in a thick piece, begins at the least direct gap of 7.15 eV.", "Some polarisation reaches 1 per μm at 7.70 eV, and at 8.28 eV all of them do, a spread of 0.58 eV. The first polarisation lies along b and the last at 52° from a, 90° apart.", "Up to 14 eV, the mean ε₂, smoothed, has a peak of 3.1 at 10.5 eV."]}, "run_times": {"this_property": ["HSE06 single point with band energies (20 atoms, 18 k-points, bands at 7 k-points): 21 s on 16 vCPUs (AMD EPYC).", "r²SCAN single point with independent-particle optics, 2 runs (20 atoms, 60 k-points): 25 s (1 k-point for the optics, 46 empty bands) and 7.2 min (73 empty bands) on 4 vCPUs (AMD EPYC).", "Together these used 36 vCPU-minutes."]}}